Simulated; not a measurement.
{"formula": "OsSb2", "space_group": "Pnnm", "property": "the gap in a hybrid whose share of exact exchange follows the crystal's screening", "method": {"name": "a dielectric-dependent hybrid, starting from the crystal as relaxed in r²SCAN", "program": "dft", "run_in": "DD-r²SCANH with spin–orbit coupling", "in_general": "DD-r²SCANH is r²SCAN with a share 1/ε∞ of exact exchange at every range. Elements beyond Ni bring spin–orbit coupling, except beside some lanthanides. Zero-point motion, narrowing wide gaps by up to 1 eV, is omitted. Allowing for both, over 39 solids (Riemelmoser et al., 2026, Nat. Commun. 17, 8323) its mean error was 0.1 eV for gaps under 4.5 eV and 0.4 above. HSE06 rivals it only below 2 eV. The DFT code gives the permittivity and the levels, and our own scripts find the band edges among them.", "caveats": ["This hybrid has no fitted number, but its authors chose r²SCAN as its base by agreement with measured band gaps, and this crystal may have been among those compared."]}, "notes": ["The DFT code calculated the crystal as relaxed in r²SCAN, with no atom moved, in the dielectric-dependent hybrid DD-r²SCANH, which here is r²SCAN with 5.4% exact exchange at every range."], "values": {"band_gap_by_DD-r²SCANH_in_eV": 0.81, "excess_of_the_least_direct_gap_over_the_band_gap_by_DD-r²SCANH_in_eV": 0.36, "electronic_permittivity_by_r²SCAN": 18.43}, "structure": {"cell": {"a": 5.967, "b": 6.723, "c": 3.243}, "sites": [["Os", "2a", 0, 0, 0], ["Sb", "4g", 0.1819, 0.3589, 0]], "relaxed_in": "r²SCAN", "starting_structure": "a measured one from the Crystallography Open Database"}, "notes_on_the_results": {"notes": ["That share is the inverse of the electronic permittivity, which by perturbation theory in r²SCAN is 18.4, the mean of the principal values 15.4, 18.2 and 21.7.", "Band gap in DD-r²SCANH, with spin–orbit coupling: 0.81 eV, indirect, from the zone-boundary point k = (0.5, 0.5, 0.5) to a point near k = (0, 0, 0.25). The least direct gap is 1.17 eV, at a point near k = (0, 0.23, 0.25). Without the coupling the band gap is 0.72 eV. Here k is in the reciprocal axes of the conventional cell."]}, "run_times": {"this_calculation": ["r²SCAN DFPT permittivity and Born charges with their ground state (6 atoms, 168 k-points, 784-point k-mesh for the density and further k-points of its own for the field's response): 30 s on 16 vCPUs (AMD EPYC).", "r²SCAN-based global hybrid single point (6 atoms, 108 k-points): 27 s on 16 vCPUs (Intel Xeon).", "r²SCAN-based global hybrid single point with band energies (6 atoms, 108 k-points, bands at 10 k-points): 45 s on 16 vCPUs (AMD EPYC).", "r²SCAN+SOC single point with band energies (6 atoms, 90 k-points, with a search for the band edges over many further k-points): 8 s on 16 vCPUs (AMD EPYC).", "r²SCAN-based global hybrid+SOC single point (6 atoms, 108 k-points): 2.0 min on 16 vCPUs (AMD EPYC).", "r²SCAN-based global hybrid+SOC single point with band energies (6 atoms, 108 k-points, bands at 4 k-points): 3.2 min on 16 vCPUs (AMD EPYC).", "Together these used 1.9 vCPU-hours."]}}